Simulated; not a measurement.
{"formula": "Ca3AuSi2", "space_group": "P2_1/c", "property": "orbital make-up of the electronic states", "method": {"name": "r²SCAN, with Löwdin's projections of the states", "program": "our DFT code", "known_error": "In our tests on 61 crystals, our DFT code and VASP agreed within 0.05 eV on a centre and 1 point on a share nine times in ten, but another choice of orbitals often changes a share by 10 to 60% of itself, and typically moves a centre by 0.1 eV, or by 0.3 for an early metal's d and 0.7 for a metal's p."}, "notes": ["Our DFT code projects the states on free atoms' orbitals, made orthogonal by Löwdin's method, and our own script averages over energy, so counts and shares are approximate.", "A shell's centre is the mean energy of the middle 80% of its filled states, over all its element's atoms, and its marks are the means around their 10% and 90% points. Its count includes its share of the bonds, so a formally empty shell has one too.", "Energies are from the Fermi level, and states are counted down to −12 eV, or −17 for Si 3p. A shell may have gaps between its marks, so its centre is a mean and needn't be a level. Weight in a distant band can pull a mark far out, and the centre too.", "Densities of states are of both spins, and are converged to about 5%, except beside narrow peaks and in dips. Those at the Fermi level are averaged over about 0.1 eV, so beside a steep edge they take in its tail.", "The rest of the states lies in shells that aren't named, such as most elements' outer s, or in no orbital, as between the atoms. Most metals' empty p shells aren't projected on, so their neighbours' counts and shares take in part of that weight.", "The empty d shell of Ca is projected on for the shares, and not for the counts.", "The d shell of Ca is wide enough to take in part of the neighbours' states, so its weight at the Fermi level can be too high.", "These states are calculated without spin–orbit coupling, which would split Au 5d."], "structure": {"cell": {"a": 5.853, "b": 10.808, "c": 9.933, "beta": 105.81}, "sites": [["Ca", "4e", 0.1672, 0.2321, 0.345], ["Ca", "4e", 0.2272, 0.6047, 0.9733], ["Ca", "4e", 0.3057, 0.5375, 0.608], ["Au", "4e", 0.3895, 0.7031, 0.2865], ["Si", "4e", 0.1575, 0.5088, 0.2803], ["Si", "4e", 0.3201, 0.131, 0.6299]], "relaxed_in": "r²SCAN", "starting_structure": "a calculated one from the Alexandria database"}, "values": {"filled_shells": {"Au 5d": {"electrons_per_atom": 9.7, "centre_eV": -5.27, "lower_mark_eV": -6.0, "upper_mark_eV": -4.7}, "Si 3p": {"electrons_per_atom": 3.8, "centre_eV": -2.46, "lower_mark_eV": -5.7, "upper_mark_eV": -0.8}}, "states_at_the_fermi_level_per_eV_per_atom": 0.34, "mean_states_per_eV_per_atom_in_ranges_from_the_fermi_level": {"−1.5 to 0 eV": 0.43, "−0.3 to 0 eV": 0.4, "0 to 0.3 eV": 0.5, "0 to 1.5 eV": 0.58}, "shares_at_the_fermi_level_percent": {"Ca 3d": 52, "Si 3p": 17, "Au 5d": 2, "the rest": 30}, "states_at_the_fermi_level_per_eV_per_atom_of_its_element": {"Ca 3d": 0.35, "Au 5d": 0.031, "Si 3p": 0.17}}, "ground_state": {"method": "r²SCAN", "program": "our DFT code", "energy_above_hull_meV_per_atom": 80, "magnetic_order": "none"}, "notes_on_the_results": {"notes": ["Within 1.5 eV of the Fermi level the density of states, per eV and atom and averaged over about 0.1 eV, is highest (0.77) at +1.00 eV. Within 1.5 eV of the Fermi level it is lowest (0.10) at −0.50 eV."]}, "run_times": {"this_property": ["Our DFT code, r²SCAN single point with density of states, 2 runs (24 atoms, 112 k-points, 504-point k-mesh for the density of states): 2.8 to 2.9 min each on 16 vCPUs (Intel Xeon).", "Of these, the runs added for the analysis of the shells (methods run: r²SCAN) used 46 vCPU-minutes.", "Of these, the runs added for the analysis of the Fermi level (methods run: r²SCAN) used 44 vCPU-minutes.", "A calculation may also rest on runs that weren't added for it."]}}